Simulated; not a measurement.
{"formula": "RbKNa2Li12Si4O16", "space_group": "I4/m", "property": "band gap", "method": {"name": "HSE06, without phonons or spin–orbit coupling, but for the values that name the coupling", "program": "dft"}, "notes": ["HSE06's band edges were sought on its k-mesh, at points where the ground state's bands lie at or near their edges, and where its own levels pointed to a narrower gap. So a place that symmetry doesn't fix is usually taken from those bands, and is only rough.", "Coordinates of k are in the reciprocal axes of the conventional cell."], "structure": {"cell": {"a": 10.96, "c": 6.287}, "sites": [["Rb", "2a", 0, 0, 0], ["K", "2b", 0, 0, 0.5], ["Na", "4d", 0, 0.5, 0.25], ["Li", "8h", 0.0744, 0.2879, 0], ["Li", "16i", 0.11, 0.7614, 0.2564], ["Si", "8h", 0.2165, 0.577, 0], ["O", "8h", 0.1015, 0.6715, 0], ["O", "8h", 0.1626, 0.4368, 0], ["O", "16i", 0.0905, 0.202, 0.2822]], "relaxed_in": "r²SCAN", "starting_structure": "a calculated one from the Open Quantum Materials Database"}, "values": {"band_gap_eV": 6.68, "gap_type": "indirect", "valence_top_at": "near k = (0, 0, 0.33)", "conduction_bottom_at": "Γ", "least_direct_gap_eV": 6.75, "least_direct_gap_at": "Γ", "band_gap_with_spin_orbit_eV": 6.68}, "ground_state": {"method": "r²SCAN", "program": "dft", "energy_above_hull_meV_per_atom": 0, "band_gap_eV": 5.67, "magnetic_order": "none"}, "notes_on_the_results": {"notes": ["Spin–orbit coupling doesn't change the gap in r²SCAN on this structure, and so is taken not to change HSE06's."], "on_the_method": {"known_error": "In our tests on 19 crystals other than halides to which it gave over 6 eV, HSE06 missed the measured gap, mostly an edge of absorption, by 0.65 eV on average, and was usually too narrow."}}, "run_times": {"this_property": ["HSE06 single point with band energies (36 atoms, 3×3×3 k-mesh, bands at 5 k-points): 37 s on 16 vCPUs (Intel Xeon).", "r²SCAN+SOC single point with band energies (36 atoms, 32 k-points, with a search for the band edges over many further k-points): 21 s on 16 vCPUs (Intel Xeon).", "Together these used 15 vCPU-minutes.", "Of these, the runs added for a study of the band edges with spin–orbit coupling (methods run: r²SCAN+SOC) used 5.6 vCPU-minutes.", "A calculation may also rest on runs that weren't added for it."]}}